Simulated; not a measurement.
{"material": "I4/mmm La₂BiO₂(103) on P-62m TaN(10-11)", "family": "joints between two conductors", "design": {"substrate": "TaN", "film": "La2BiO2", "fit": 1}, "method": "One abrupt interface between two stoichiometric slabs in vacuum, at 0 K, with the film strained to the substrate. Indices are on the axes of each space group's standard setting. Each crystal was relaxed beforehand in r²SCAN+rVV10 in VASP. The learned potential PET-MAD ranked its faces and endings, and with D3 chose the arrangement, and but for magnetic metals and some other magnets set the film's thinning and inner displacements and each slab's far face, which DFT holds as they are. r²SCAN+rVV10 in our DFT code (PAW, 480 eV, dipole correction) relaxed up to 6 Å on each side of the interface, and the same atoms of each slab alone, for up to three pairs of endings. The values are those of the pair with the highest work of separation less the cost of its two cuts, which is the potential's less what the bare slabs gain in DFT.", "check_against_measurements": {"summary": "The works were compared with published values for 30 pairs. The 6 pairs of solid elements, whose values rest on estimated surface energies, were 0.27 J/m² off (root mean square), but the 24 of a metal on a carbide, nitride or boride, mostly measured as liquid drops and then raised by 28% (the median by which the solid metals' calculated surface energies exceed their liquids' measured surface tensions), were 1.3 J/m² too high on average, and their differences hardly beat predicting none (1.15 against 1.26 J/m²). The work functions of 41 faces, nearly all of elements, were 0.31 eV off, and 0.11 eV too low on average. Works between other compounds, and the distance, are unchecked. About a fifth of the library was added after this comparison: most of its magnets, ordered alloys and semimetals, every crystal of over 24 atoms, and those with Pr, Nd or a noble gas.", "properties": {"work of separation": {"bar": "missed, with an error in a change of 1.18 J/m², against a bar of 0.45 and 1.44 for predicting no change", "least_change_taken_as_resolved": "1.45 J/m²"}, "contact potential": {"bar": "missed, with an error in a change of 0.41 eV, against a bar of 0.30 and 0.82 for predicting no change", "least_change_taken_as_resolved": "0.45 eV"}}}, "warnings": ["Nothing tests how far the two crystals would react in time, or whether this interface could be grown. Other faces, endings or oxygen contents can give very different values."], "substrate": {"formula": "TaN", "space_group": "P-62m", "lattice_lengths_A": [5.193, 5.193, 2.905], "face": "(10-11)", "cells_in_the_ending": 1, "outer_planes_before_relaxing": "N, Ta at 0.6 Å, TaN at 1.0 Å, Ta at 1.4 Å", "on_the_relaxed_bare_face": "each element's outermost atom lies at a depth of 0.0 Å for N and 0.5 Å for Ta", "bare_work_function_eV": 4.09}, "film": {"formula": "La2BiO2", "space_group": "I4/mmm", "lattice_lengths_A": [4.058, 4.058, 14.129], "face": "(103)", "cells_in_the_ending": 1, "outer_planes_before_relaxing": "O, La₂Bi at 0.8 Å, O at 1.5 Å", "on_the_relaxed_bare_face": "each element's outermost atom lies at a depth of 0.0 Å for O, 0.7 Å for La and 0.7 Å for Bi", "note": "The lattice lengths are the unstrained crystal's, and the bare levels the strained film's.", "bare_work_function_eV": 3.51}, "fit": "3 cells of La₂BiO₂(103) on 4 of TaN(10-11), with [3-1-1] along [1-10-1], in 111.2 Å² and 180 atoms; the film is strained by +2.3% and −4.2% in the plane and +1.2% along its normal", "values": {"work_of_separation_J_per_m2": 1.76, "shortest_distance_across_A": 2.03, "contact_potential_eV": -0.58}, "standard_errors": {}, "definitions": {"work_of_separation_J_per_m2": "The energy to part the interface into two relaxed slabs, with the film still strained.", "shortest_distance_across_A": "The shortest distance between an atom of the substrate and one of the film.", "contact_potential_eV": "The film's work function less the substrate's, on the bare faces that join."}, "search": ["the learned potential PET-MAD, with D3's dispersion, relaxed 32 placings, and has a work of separation of 1.82 J/m² for this one", "TaN ends, before relaxing and in one cell of its face, in N, Ta at 0.6 Å, TaN at 1.0 Å, Ta at 1.4 Å", "La₂BiO₂ ends, before relaxing and in one cell of its face, in O, La₂Bi at 0.8 Å, O at 1.5 Å"], "other_endings": [], "bonding": "shortest distance across 2.03 Å (O–Ta, the film's atom first); contacts within 1.17 times their covalent radii and 0.7 Å of both atoms' shortest: O–Ta 2.7 per nm² at 2.03 Å, La–N 4.5 per nm² at 2.43–3.25 Å, Bi–Ta 5.4 per nm² at 2.94–3.61 Å, La–Ta 0.9 per nm² at 3.44 Å", "structure": {"cell_A": [[7.789, 5.354, 0.0], [-5.193, 10.707, 0.0], [0.0, 0.0, 38.4]], "symbols": "N Ta Ta N Ta N N Ta Ta N Ta N N Ta Ta N Ta N N Ta Ta N Ta N N Ta Ta N Ta N N Ta Ta N Ta N N Ta Ta N Ta N N Ta Ta N Ta N N Ta Ta N Ta N N Ta Ta N Ta N N Ta Ta N Ta N N Ta Ta N Ta N N Ta Ta N Ta N N Ta Ta N Ta N N Ta Ta N Ta N N Ta Ta N Ta N N Ta Ta N Ta N N Ta Ta N Ta N N Ta Ta N Ta N N Ta Ta N Ta N O La Bi La O O La Bi La O O La Bi La O O La Bi La O O La Bi La O O La Bi La O O La Bi La O O La Bi La O O La Bi La O O La Bi La O O La Bi La O O La Bi La O", "substrate_atoms": 120, "positions_from_the_learned_potential_A": [[3.57, 10.07, 7.3], [2.64, 8.43, 7.89], [-0.0, 6.19, 8.18], [-2.0, 6.37, 8.08], [0.02, 9.72, 8.55], [0.99, 7.75, 9.1], [3.61, 8.6, 9.67], [2.59, 6.77, 10.2], [2.59, 10.11, 10.59], [0.56, 10.08, 10.6], [0.0, 8.03, 11.0], [1.01, 6.21, 11.56], [-1.58, 7.04, 12.09], [-0.0, 10.55, 12.64], [2.6, 8.51, 13.05], [0.56, 8.51, 13.05], [-0.0, 6.46, 13.47], [3.6, 9.98, 14.0], [-1.6, 5.47, 14.57], [0.01, 8.98, 15.11], [2.57, 6.92, 15.51], [0.56, 6.93, 15.52], [2.6, 10.24, 15.94], [3.59, 8.42, 16.42], [0.94, 9.28, 17.1], [0.0, 7.31, 17.59], [-2.56, 5.54, 18.17], [3.24, 10.63, 18.04], [2.58, 8.55, 18.27], [-1.54, 7.29, 18.9], [-1.62, 10.07, 7.3], [-2.56, 8.43, 7.89], [2.59, 11.55, 8.18], [0.6, 11.72, 8.08], [2.62, 15.07, 8.55], [3.59, 13.1, 9.1], [-1.59, 8.6, 9.67], [-2.6, 6.77, 10.2], [-2.61, 10.11, 10.59], [-4.63, 10.08, 10.6], [2.6, 13.39, 11.0], [3.61, 11.56, 11.56], [1.01, 12.39, 12.09], [2.6, 15.91, 12.64], [-2.6, 8.51, 13.05], [3.15, 13.86, 13.05], [2.59, 11.81, 13.45], [-1.57, 9.98, 13.98], [1.01, 10.81, 14.56], [2.6, 14.33, 15.06], [-2.59, 6.95, 15.5], [3.19, 12.27, 15.47], [-2.57, 10.23, 15.86], [-1.57, 8.42, 16.42], [-4.2, 9.26, 16.91], [2.61, 12.67, 17.49], [0.03, 10.88, 18.03], [-1.95, 10.68, 17.88], [-2.73, 8.72, 18.3], [1.08, 12.44, 18.86], [6.16, 4.71, 7.3], [0.04, 13.78, 7.89], [-2.6, 11.55, 8.18], [0.6, 1.02, 8.08], [2.62, 4.36, 8.55], [-1.61, 13.1, 9.1], [1.01, 13.95, 9.67], [-0.0, 12.13, 10.2], [5.18, 4.75, 10.59], [3.16, 4.73, 10.6], [2.6, 2.68, 11.0], [-1.58, 11.56, 11.56], [1.01, 1.68, 12.09], [2.6, 5.2, 12.64], [0.0, 13.86, 13.05], [3.15, 3.15, 13.05], [-2.59, 11.82, 13.44], [6.2, 4.63, 13.98], [-4.17, 10.81, 14.51], [2.56, 3.62, 15.09], [0.01, 12.3, 15.49], [-2.02, 12.29, 15.48], [5.16, 4.88, 15.86], [1.03, 13.8, 16.39], [3.53, 3.9, 16.98], [2.6, 1.95, 17.51], [7.66, 5.37, 17.74], [5.69, 5.32, 17.93], [-0.03, 14.0, 18.2], [0.99, 1.32, 18.65], [0.97, 4.71, 7.3], [0.04, 3.07, 7.89], [5.19, 6.19, 8.18], [3.2, 6.37, 8.08], [5.22, 9.72, 8.55], [6.18, 7.75, 9.1], [1.01, 3.25, 9.67], [-0.0, 1.42, 10.2], [-0.01, 4.75, 10.59], [-2.04, 4.73, 10.6], [5.2, 8.03, 11.0], [6.21, 6.21, 11.56], [3.61, 7.04, 12.09], [5.19, 10.55, 12.64], [-0.0, 3.15, 13.05], [5.75, 8.51, 13.05], [5.18, 6.46, 13.44], [0.99, 4.62, 14.01], [3.58, 5.46, 14.53], [5.18, 9.0, 15.1], [-0.03, 1.56, 15.47], [5.73, 6.95, 15.44], [-0.02, 4.87, 15.97], [0.99, 3.03, 16.43], [-1.68, 3.94, 17.12], [5.15, 7.31, 17.44], [2.56, 5.41, 18.03], [0.54, 5.24, 18.03], [-0.07, 3.08, 18.31], [3.67, 6.92, 18.81], [-0.51, 1.8, 31.1], [1.5, 2.74, 30.3], [3.43, 5.72, 30.4], [2.12, 15.67, 30.39], [-3.67, 11.26, 29.54], [1.88, 2.9, 28.02], [3.95, 3.84, 27.27], [5.93, 6.76, 27.28], [-3.28, 11.42, 27.17], [2.23, 5.22, 26.43], [4.45, 4.04, 24.89], [6.49, 4.99, 24.05], [0.94, 2.27, 24.04], [2.73, 5.39, 24.09], [4.75, 6.29, 23.21], [7.08, 5.24, 21.53], [-3.8, 11.52, 20.94], [3.36, 3.66, 20.52], [5.27, 6.61, 20.84], [-0.43, 2.67, 20.23], [-3.98, 8.94, 31.1], [-1.96, 9.88, 30.3], [-0.03, 12.86, 30.4], [3.85, 12.1, 30.39], [-1.94, 7.69, 29.54], [-1.58, 10.04, 28.02], [0.49, 10.98, 27.27], [2.47, 13.9, 27.28], [-1.55, 7.85, 27.17], [-1.23, 12.35, 26.43], [0.98, 11.19, 24.93], [3.04, 12.15, 24.24], [-2.86, 9.93, 24.02], [-0.7, 12.57, 24.09], [1.35, 13.51, 23.23], [3.6, 12.28, 21.87], [-2.05, 7.69, 21.3], [0.07, 10.34, 20.99], [2.0, 13.67, 20.94], [-3.41, 9.24, 20.11], [-2.24, 5.37, 31.1], [-0.23, 6.31, 30.3], [1.7, 9.29, 30.4], [5.58, 8.53, 30.39], [-0.21, 4.12, 29.54], [0.15, 6.47, 28.02], [2.22, 7.41, 27.27], [4.2, 10.33, 27.28], [0.18, 4.28, 27.17], [0.5, 8.78, 26.43], [2.71, 7.55, 24.92], [4.79, 8.48, 24.27], [-1.04, 6.15, 24.23], [1.01, 8.98, 24.15], [3.1, 9.93, 23.46], [5.28, 8.7, 21.99], [-0.47, 4.42, 21.55], [1.37, 7.48, 20.81], [3.51, 10.06, 21.19], [-2.27, 5.29, 20.14]], "relaxed_positions_A": [[3.57, 10.07, 7.3], [2.64, 8.43, 7.89], [-0.0, 6.19, 8.18], [-2.0, 6.37, 8.08], [0.02, 9.72, 8.55], [0.99, 7.75, 9.1], [3.61, 8.6, 9.67], [2.59, 6.77, 10.2], [2.59, 10.11, 10.59], [0.56, 10.08, 10.6], [0.0, 8.03, 11.0], [1.01, 6.21, 11.56], [-1.58, 7.04, 12.09], [0.0, 10.55, 12.64], [2.6, 8.51, 13.05], [0.56, 8.51, 13.05], [-0.0, 6.46, 13.47], [3.61, 9.98, 14.01], [-1.58, 5.46, 14.55], [0.01, 8.98, 15.12], [2.58, 6.93, 15.49], [0.55, 6.93, 15.52], [2.61, 10.23, 15.93], [3.61, 8.42, 16.42], [0.98, 9.26, 17.06], [0.01, 7.32, 17.58], [-2.56, 5.51, 18.09], [3.23, 10.66, 18.01], [2.6, 8.54, 18.28], [-1.57, 7.22, 18.85], [-1.62, 10.07, 7.3], [-2.56, 8.43, 7.89], [2.59, 11.55, 8.18], [0.6, 11.72, 8.08], [2.62, 15.07, 8.55], [3.59, 13.1, 9.1], [-1.59, 8.6, 9.67], [-2.6, 6.77, 10.2], [-2.61, 10.11, 10.59], [-4.63, 10.08, 10.6], [2.6, 13.39, 11.0], [3.61, 11.56, 11.56], [1.01, 12.39, 12.09], [2.6, 15.91, 12.64], [-2.6, 8.51, 13.05], [3.15, 13.86, 13.05], [2.59, 11.8, 13.45], [-1.56, 9.98, 13.99], [1.02, 10.8, 14.54], [2.6, 14.32, 15.06], [-2.59, 6.95, 15.49], [3.17, 12.27, 15.48], [-2.56, 10.24, 15.87], [-1.56, 8.43, 16.44], [-4.18, 9.23, 16.89], [2.63, 12.69, 17.53], [0.03, 10.86, 17.97], [-1.96, 10.7, 17.87], [-2.7, 8.71, 18.29], [1.04, 12.42, 18.83], [6.16, 4.71, 7.3], [0.04, 13.78, 7.89], [-2.6, 11.55, 8.18], [0.6, 1.02, 8.08], [2.62, 4.36, 8.55], [-1.61, 13.1, 9.1], [1.01, 13.95, 9.67], [-0.0, 12.13, 10.2], [5.18, 4.75, 10.59], [3.16, 4.73, 10.6], [2.6, 2.68, 11.0], [-1.58, 11.56, 11.56], [1.01, 1.68, 12.09], [2.6, 5.2, 12.64], [0.0, 13.86, 13.05], [3.15, 3.15, 13.05], [-2.6, 11.82, 13.44], [6.21, 4.64, 13.99], [-4.17, 10.8, 14.51], [2.57, 3.62, 15.1], [0.02, 12.3, 15.47], [-2.03, 12.29, 15.47], [5.16, 4.89, 15.86], [1.04, 13.79, 16.4], [3.55, 3.89, 16.97], [2.61, 1.96, 17.5], [7.68, 5.34, 17.76], [5.69, 5.34, 17.88], [-0.0, 14.02, 18.23], [1.0, 1.34, 18.63], [0.97, 4.71, 7.3], [0.04, 3.07, 7.89], [5.19, 6.19, 8.18], [3.2, 6.37, 8.08], [5.22, 9.72, 8.55], [6.18, 7.75, 9.1], [1.01, 3.25, 9.67], [-0.0, 1.42, 10.2], [-0.01, 4.75, 10.59], [-2.04, 4.73, 10.6], [5.2, 8.03, 11.0], [6.21, 6.21, 11.56], [3.61, 7.04, 12.09], [5.19, 10.55, 12.64], [0.0, 3.15, 13.05], [5.75, 8.51, 13.05], [5.18, 6.46, 13.44], [1.01, 4.63, 14.02], [3.59, 5.45, 14.52], [5.19, 9.0, 15.11], [-0.02, 1.58, 15.45], [5.73, 6.94, 15.44], [-0.01, 4.87, 15.96], [0.99, 3.03, 16.44], [-1.63, 3.92, 17.06], [5.18, 7.34, 17.47], [2.59, 5.42, 17.98], [0.56, 5.27, 18.02], [-0.08, 3.05, 18.32], [3.67, 6.91, 18.8], [-0.42, 1.81, 31.16], [1.59, 2.76, 30.36], [3.52, 5.74, 30.45], [2.21, 15.69, 30.45], [-3.58, 11.27, 29.59], [1.97, 2.91, 28.07], [4.04, 3.85, 27.32], [6.02, 6.77, 27.33], [-3.19, 11.44, 27.22], [2.32, 5.23, 26.48], [4.52, 4.04, 24.9], [6.57, 4.99, 24.07], [1.01, 2.3, 24.1], [2.82, 5.41, 24.14], [4.85, 6.31, 23.24], [7.17, 5.26, 21.54], [-3.74, 11.55, 20.97], [3.38, 3.69, 20.52], [5.38, 6.67, 20.85], [-0.29, 2.68, 20.31], [-3.89, 8.95, 31.16], [-1.88, 9.9, 30.36], [0.06, 12.88, 30.45], [3.94, 12.12, 30.45], [-1.85, 7.7, 29.59], [-1.49, 10.05, 28.07], [0.58, 10.99, 27.32], [2.56, 13.91, 27.33], [-1.46, 7.87, 27.22], [-1.14, 12.37, 26.48], [1.06, 11.2, 24.95], [3.13, 12.16, 24.27], [-2.8, 9.95, 24.03], [-0.61, 12.57, 24.14], [1.44, 13.52, 23.24], [3.74, 12.31, 21.89], [-1.95, 7.74, 21.32], [0.19, 10.36, 20.96], [2.13, 13.69, 20.91], [-3.27, 9.29, 20.15], [-2.16, 5.38, 31.16], [-0.14, 6.33, 30.36], [1.79, 9.31, 30.45], [5.67, 8.55, 30.45], [-0.12, 4.14, 29.59], [0.24, 6.48, 28.07], [2.31, 7.42, 27.32], [4.29, 10.34, 27.33], [0.27, 4.3, 27.22], [0.59, 8.8, 26.48], [2.79, 7.57, 24.94], [4.88, 8.5, 24.29], [-0.93, 6.15, 24.28], [1.11, 9.0, 24.18], [3.2, 9.96, 23.49], [5.39, 8.74, 22.02], [-0.37, 4.52, 21.47], [1.43, 7.53, 20.89], [3.62, 10.08, 21.18], [-2.16, 5.19, 20.06]], "largest_force_eV_per_A": 0.118}, "run_times": ["structure search with the learned potential PET-MAD and D3 (180 atoms): 387 s on 16 vCPUs (AMD EPYC).", "r²SCAN+rVV10 relaxation of a slab in our DFT code, 3 runs (60 to 180 atoms): 181 to 948 s each on 16 vCPUs (Intel Xeon).", "r²SCAN+rVV10 single point of a slab in our DFT code (180 atoms): 291 s on 60 vCPUs (AMD EPYC).", "r²SCAN+rVV10 single point of a slab in our DFT code, 2 runs (60 to 120 atoms): 85 to 206 s each on 16 vCPUs (Intel Xeon)."]}